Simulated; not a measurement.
{"film": "amorphous In–Ga–Zn oxide (In:Ga:Zn = 1:4:1)", "defect": "an oxygen vacancy", "method": "Plane-wave PAW DFT in VASP 6.6.1, with the potentials In_d, Ga_d_GW, Zn, O and H, at 450 eV, in a periodic amorphous cell of about 72 metal atoms, made self-consistent at the one k-point (¼, ¼, ¼). Each run begins with a rough one in PBEsol, which in a charged cell gives a BRMIX warning, as it starts from neutral atoms. Every run is a single point at a structure that r²SCAN relaxed in our DFT code, in a cell that a learned potential had quenched. A defect's structure is a minimum from a search about one site. It needn't be the lowest there, nor its charge the stable one. The cell has one defect for about 100 O, and a uniform background cancels any charge. Its O are matched to the perfect film's by the least movement, which also names any vacant site, and a distance from the defect is from the nearest of that site and its H. r²SCAN and LAK are meta-GGAs, and HSE06 is a screened hybrid. A shift is a core electron's binding energy, as XPS sees it, less its element's mean in the perfect cell. An initial-state shift has no hole, and is that of the depth of r²SCAN's 1s level, for the metals too. A shift with the hole comes from the cost in total energy of taking an electron from one atom's O 1s, In 3d, Ga 2p or Zn 2p shell and out of the cell, while the valence electrons relax, without spin, and the atoms and the other core electrons are held. That cost less the 1s level's depth is set against its mean over eight O, or two atoms of that metal, drawn at random from the perfect cell, and the difference is added to the initial-state shift. A defect's cell is aligned with the perfect one on the levels of the half of the atoms that lie furthest from the defect. The atoms described are any hydroxyl's O, the nearest metal to any H on metal and, where electrons are trapped, the nearby metal or pair of metals whose spheres gain most s electrons in r²SCAN. Beside an H, those must also match the metals that hold the electrons in our DFT code. If that leaves no O or no metal, the most changed one is added, which is that within 4 Å whose 1s level the defect moves most, up or down. In, Ga and Zn count as bonded to O within 2.65, 2.35 and 2.5 Å, and to H within 2.45, 2.2 and 2.25, and H to O within 1.3.", "film's_making": "The film is modelled by 8 cubic, periodic and stoichiometric cells of 174 atoms, with no surface and no hydrogen of their own. A learned potential cooled each from a melt, at 10 K/ps from 1,900 to 700 K, at no pressure. r²SCAN relaxed the cells to zero pressure, though a cube keeps a shear stress of about 1 GPa, and aged them: it put a vacancy (neutral, and +2) or a proton at each O, or a hydride beside each metal atom, relaxed, undid that and relaxed again, and kept any form that was over 0.04 eV lower with no O–O or metal–metal bond. A wider search can still find lower ones. A sputtered or ALD film isn't made so, and its structure may differ.", "known_errors": "An initial-state shift can have the wrong sign beside a defect: in our first 450 or so defects, r²SCAN's hole added 0.4 to 1.0 eV at a hydroxyl, and took 0.3 to 1.0 eV from a metal with trapped electrons, 0.2 ± 0.1 from a hydride's metal and 0.1 ± 0.2 from an O beside a vacancy. Beside a charged defect that was alone, with no free carriers, the shifts would be roughly 0.2 eV higher for each positive charge and lower for each negative one, which can be 100% of them, and that isn't added. The few drawn atoms leave the zero of the shifts with a hole unsure by about 0.04 eV, or 8% of a shift of 0.5 eV. In five defects' cells, a cutoff of 600 eV or four k-points moved r²SCAN's shifts by at most 0.01 eV, or 2% of their mean size. Between gases, such shifts were within about 5% of those of PySCF with all electrons, though each metal had only two or three gases. No larger cell was tried, and no second code has repeated a film.", "lab_check": "Against hydroxyls' measured O 1s shifts in eight crystalline hydroxides and oxyhydroxides, r²SCAN's were 14% (0.16 eV) off on average, mostly too small, which passes our bar of 25%. LAK's and HSE06's were 12% off. In amorphous InGaZnO₄, ZnGa₂O₄ and ZnAl₂O₄, seven separations of O 1s from a metal's line, less the same in that metal's own oxide, were 92% (0.23 eV) off in r²SCAN, which misses that bar, though the sources themselves scatter by 0.1 to 0.3 eV. The shifts of metal–metal bonds in GaSe and InSe had the right sign and were 33% too small, but are too few for a test. No shift at a vacancy or a hydride was checked.", "series": "XPS shifts: oxygen vacancies in amorphous In–Ga–Zn oxide (In:Ga:Zn = 1:4:1)", "cell": {"name": "cell 4, site 112", "atoms_with_no_defect": "In12 Ga48 Zn12 O102", "side_Å": 12.87, "film's_density_g/cm³": 5.53}, "charge": "0", "metals_about_the_vacant_site_in_the_perfect_film": "Ga2Zn", "atoms_within_4_Å_of_the_defect_or_described_below,_by_their_numbers_in_this_cell,_xyz_in_Å": "the vacant site: 0.00 0.00 0.00; Zn 69: -0.85 -0.30 -0.87; Ga 53: 0.49 1.29 0.46; O 100: 0.23 1.36 2.37; O 153: 2.43 1.27 0.49; O 144: 2.02 -1.14 1.66; O 113: -2.66 -1.00 -0.51; Ga 51: 0.66 -2.31 1.67; O 91: -0.87 -1.47 2.42; O 106: -0.76 -1.97 -2.09; O 126: -0.06 -3.13 0.23; Ga 36: -1.15 0.30 2.95; O 85: 0.02 3.16 0.34; O 134: -0.90 2.02 -2.35; Ga 54: 3.25 -0.42 0.50; O 160: -2.77 0.61 2.12; Ga 50: 0.52 -3.34 -1.63; Ga 27: -3.60 -0.61 0.98; Ga 31: -0.50 3.54 -1.40", "atoms": [{"line": "O 1s of atom 134", "is": "the most changed O within 4 Å", "neighbours_(and_how_many_O_each_metal_has)": "Ga at 1.83 Å (4 O), Ga at 1.99 Å (5 O), Zn at 2.09 Å (4 O)", "from_the_defect_Å": 3.23, "in_the_perfect_film": "Ga at 1.87 Å (4 O), Zn at 2.02 Å (4 O), Ga at 2.15 Å (5 O), Zn at 2.20 Å (4 O)", "moved_from_there_Å": 0.26, "initial-state_shift_in_r²SCAN_eV": -0.22, "of_which_the_change_from_the_perfect_film_eV": -0.59, "shift_with_the_hole_eV": {"r²SCAN": -0.43, "LAK": -0.44, "HSE06": -0.43}}, {"line": "Zn 2p of atom 69", "is": "a metal with a share of the trapped electrons", "neighbours": "O at 1.98 and 2.07 Å; nearest metal Ga at 2.47 Å", "from_the_defect_Å": 1.25, "in_the_perfect_film": "O at 1.94, 1.98, 2.02 and 2.17 Å; nearest metal In at 3.19 Å", "moved_from_there_Å": 0.77, "s_electrons_gained_in_r²SCAN": 0.13, "initial-state_shift_in_r²SCAN_eV": 0.96, "of_which_the_change_from_the_perfect_film_eV": 0.72, "shift_with_the_hole_eV": {"r²SCAN": 0.49, "LAK": 0.48, "HSE06": 0.47}}, {"line": "Ga 2p of atom 53", "is": "a metal with a share of the trapped electrons", "neighbours": "O at 1.93, 1.93 and 1.94 Å; nearest metal Zn at 2.47 Å", "from_the_defect_Å": 1.46, "in_the_perfect_film": "O at 1.81, 1.83, 1.85 and 1.87 Å; nearest metal Ga at 3.08 Å", "moved_from_there_Å": 0.39, "s_electrons_gained_in_r²SCAN": 0.11, "initial-state_shift_in_r²SCAN_eV": 0.23, "of_which_the_change_from_the_perfect_film_eV": -0.18, "shift_with_the_hole_eV": {"r²SCAN": -0.14, "LAK": -0.15, "HSE06": -0.18}}], "other_atoms_within_4_Å": {"columns": "the atom (and its neighbours), its distance from the defect in Å, its initial-state shift in r²SCAN, and the change in that from the perfect film, in eV", "rows": ["O 100 (Ga3) 2.74 0.59 -0.23", "O 153 (Ga3) 2.78 0.32 -0.26", "O 144 (Ga3) 2.85 0.24 0.12", "O 113 (InGaZn) 2.89 -0.07 0.01", "Ga 51 (4 O) 2.92 0.33 0.33", "O 91 (Ga3) 2.96 0.71 0.04", "O 106 (In2GaZn) 2.97 0.23 0.12", "O 126 (InGa2) 3.14 -0.43 -0.15", "Ga 36 (4 O) 3.18 0.37 -0.08", "O 85 (InGa2) 3.18 0.14 -0.46", "Ga 54 (4 O) 3.32 -0.18 0.02", "O 160 (Ga3) 3.54 0.83 -0.07", "Ga 50 (5 O) 3.75 -0.26 -0.06", "Ga 27 (4 O) 3.78 0.42 -0.04", "Ga 31 (4 O) 3.84 -0.05 -0.40"]}, "initial-state_shifts_in_r²SCAN_of_the_cell's_101_O": {"mean_change_from_the_perfect_film_of_the_10_within_4_Å_eV": -0.15, "greatest_eV": {"here": 0.92, "at_the_same_sites_in_the_perfect_film": 0.89}, "number_over_+0.8_eV": {"here": 2, "at_the_same_sites_in_the_perfect_film": 3}}, "mean_seconds_for_one_hole_on_16_vCPUs,_with_the_last_two_starting_from_r²SCAN's_orbitals": {"the start in PBEsol": 262, "r²SCAN": 417, "LAK": 436, "HSE06": 2937}, "run_times": ["r²SCAN ground state, with core levels and field gradients, in VASP, 2 runs (173 to 174 atoms): 909 to 1,096 s each on 16 vCPUs (AMD EPYC, Intel Xeon).", "single points with a core hole in r²SCAN, then LAK, then HSE06, in VASP, 3 runs (173 atoms): 3,663 to 4,632 s each on 16 vCPUs (AMD EPYC, Intel Xeon).", "LAK ground state, with core levels and field gradients, in VASP (173 atoms): 1,292 s on 16 vCPUs (Intel Xeon).", "HSE06 ground state, with core levels and field gradients, in VASP (173 atoms): 2,549 s on 16 vCPUs (Intel Xeon)."]}